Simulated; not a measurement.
{"formula": "Mg2SiO4", "space_group": "Imma", "property": "electric field gradients and quadrupole couplings", "method": {"name": "r²SCAN", "program": "dft", "known_error": "In our tests on 74 crystals, 83 quadrupole couplings of various elements lay typically 10% from the measured ones, and within 25% four times in five, though small ones can be far off."}, "notes": ["The gradients are for atoms at rest. Vzz is the tensor's principal value of largest size. A coupling is the size of eQVzz/h, for the isotope's tabulated quadrupole moment Q (Stone, IAEA, INDC(NDS)-0833, 2021). A site's number counts its element's sites in the structure's order.", "The remaining notes are on the crystal's structure and ground state.", "The measured crystal that matches it was made under high pressure, and may be only metastable at normal pressure.", "A real form can lie above another if it is made at high pressure or temperature. DFT can also misrank two forms, as r²SCAN puts rutile above anatase, and hcp Co above bcc.", "The gap in r²SCAN is typically 20 to 30% too narrow, by our tests."], "caution": "Some of these results are doubtful; see the notes after them.", "values": {"sites": {"Mg1": {"Vzz_1e21_V_per_m2": 1.59, "asymmetry": 0.46, "Vzz_axis": "at 68° to its shortest bond (to O)", "isotope": "25Mg", "quadrupole_coupling_size_MHz": 7.63, "highest_NQR_line_MHz": 2.2}, "Mg2": {"Vzz_1e21_V_per_m2": 0.81, "asymmetry": 0.67, "Vzz_axis": "along b", "isotope": "25Mg", "quadrupole_coupling_size_MHz": 3.9, "highest_NQR_line_MHz": 1.09}, "Mg3": {"Vzz_1e21_V_per_m2": 1.03, "asymmetry": 0.55, "Vzz_axis": "towards a neighbouring O", "isotope": "25Mg", "quadrupole_coupling_size_MHz": 4.93, "highest_NQR_line_MHz": 1.41}, "Si": {"Vzz_1e21_V_per_m2": 3.1, "asymmetry": 0.21}, "O1": {"Vzz_1e21_V_per_m2": 8.47, "asymmetry": 0.93, "isotope": "17O", "quadrupole_coupling_size_MHz": 5.25, "highest_NQR_line_MHz": 1.4}, "O2": {"Vzz_1e21_V_per_m2": 2.39, "asymmetry": 0.4, "isotope": "17O", "quadrupole_coupling_size_MHz": 1.48, "highest_NQR_line_MHz": 0.431}, "O3": {"Vzz_1e21_V_per_m2": 7.8, "asymmetry": 0.19, "isotope": "17O", "quadrupole_coupling_size_MHz": 4.83, "highest_NQR_line_MHz": 1.44}, "O4": {"Vzz_1e21_V_per_m2": 6.71, "asymmetry": 0.29, "isotope": "17O", "quadrupole_coupling_size_MHz": 4.16, "highest_NQR_line_MHz": 1.23}}}, "structure": {"cell": {"a": 5.701, "b": 11.438, "c": 8.249}, "sites": [["Mg", "4a", 0, 0, 0], ["Mg", "4e", 0, 0.25, 0.029], ["Mg", "8g", 0.25, 0.6276, 0.25], ["Si", "8h", 0, 0.1198, 0.3831], ["O", "4e", 0, 0.25, 0.2829], ["O", "4e", 0, 0.25, 0.7826], ["O", "8h", 0, 0.0098, 0.2553], ["O", "16j", 0.239, 0.1227, 0.4926]], "relaxed_in": "r²SCAN", "starting_structure": "a measured one from the Crystallography Open Database"}, "ground_state": {"method": "r²SCAN", "program": "dft", "energy_above_hull_meV_per_atom": 38, "magnetic_order": "none"}, "notes_on_the_results": {"notes": ["Where the asymmetry is near 1, Vzz's sign and axis say little.", "The remaining notes are on the crystal's structure and ground state.", "The crystal lies 38 meV per atom above another structure of this formula, a measured one (COD 9014297) in space group Pnma."]}, "run_times": {"this_property": ["r²SCAN single point with electric field gradients (28 atoms, 160 k-points): 6 s on 16 vCPUs (AMD EPYC)."]}}